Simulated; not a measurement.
{"property": "core-level binding energies and their shifts (XPS)", "surface": "Si(100)-(2×1), with one H on each dimer atom", "species": "What this step leaves on the surface.", "step": "Ligand exchange on a hydrogen-ended face, on Si(100)-(2×1), with one H on each dimer atom: Ni(acac)₂ binds at Si–H and loses acac as Hacac", "equation": "Si–H* + Ni(acac)₂ → Si–Ni(acac)* + Hacac", "notation": "A star marks what is bound to the surface. acac is acetylacetonato.", "molecules": ["Ni(acac)₂, bis(acetylacetonato)nickel", "Hacac, acetylacetone (enol)"], "structure_from": "r²SCAN+rVV10 in our DFT code relaxed it, after a search with a learned potential. In that functional the step's energy is +0.75 eV, where a negative one is downhill. That doesn't show that the step occurs, and the product may have lower forms.", "series": ["Core levels after a step on several surfaces: Ni(acac)₂ binds at X–H and loses acac as Hacac, changing the surface", "Core levels after a step on Si(100)-(2×1), with one H on each dimer atom: M(acac)₂ binds at Si–H and loses acac as Hacac, changing the central atom M", "Core levels after a step on Si(100)-(2×1), with one H on each dimer atom: NiL₂ binds at Si–H and loses L as HL, changing the ligand L"], "slab": "The slab was cut from the bulk crystal, with 7 atomic layers and an H-capped back. The lowest 2 layers and their H are held. Here its cell has 56 Si, 30 H, Ni, 5 C and 2 O in all, on 1.18 nm², which makes 0.85 of the added species per nm². This is the flat monohydride, whereas a wafer that was last cleaned in HF is rougher and richer in H.", "definition": "A binding energy is the energy that takes one electron out of that atom's core shell, with the other electrons relaxed and the nuclei held, as in the main line of an X-ray photoelectron spectrum (XPS). It counts from the clean face's vacuum level, with the substrate's own lines held where they are on the clean face, as spectra are aligned in practice. A measured spectrum counts from the sample's Fermi level, and so lies several eV lower, so it's the distances between the lines here, the substrate's included, that compare with one. A shift is this line less the other, so that a positive one is a higher binding energy. Its initial-state part is the change in the depth of the shell's Kohn–Sham level without a hole, and its final-state part is the rest, which is negative where the hole is better screened. Satellites, multiplets and vibrations are left out.", "method": "Plane-wave PAW DFT in VASP 6.6.1, in r²SCAN, HSE06 and PBEsol, all on that one structure, with a cutoff of 450 eV, real-space projectors, Gaussian smearing of 0.05 eV, a shifted 2×2 mesh, and the Coulomb kernel cut off across the vacuum. The PAW files are Si_GW, H, Ni, C and O. Each energy is the difference of two self-consistent total energies, with and without the hole (ΔSCF). The hole is spherical and has no spin, and the rest of the core is frozen. The runs have no spin. The electron leaves the slab. Our own classical correction turns the thin slab, with a hole in every cell, into a thick solid with one hole. It treats the hole as a charge in a layered dielectric (after Komsa and Pasquarello, Phys. Rev. Lett. 110, 095505, 2013), whose permittivity is the slab's own answer to a field in r²SCAN. With a hole the bands' fillings are held, with few or no empty bands, so VASP's warnings of too few bands and of their order are expected. The energy is minimised until a step gains under 3 meV, or for at most 16 steps (twice, if those still gain over 30), in PBEsol from the ground state's orbitals, and then in each other functional from the last one's. That aims at the state which grows out of the ground state, though where the hole pulls an empty level down, electrons can drift into it. HSE06 took one point of that mesh, plus r²SCAN's change from there to the whole mesh. Charges are Bader's, from critic2, and count the hole's own. They're only a rough guide to a shift, since a hole makes its atom's basin swell, and the border between two atoms of one element moves easily. So a species' gain of Bader electrons overstates what the hole draws from the slab, most of all where its atom is bonded to the surface. A bond here is a distance within about 0.4 Å of the sum of two covalent radii.", "scale": "The calculation gives only differences, so each functional is made to match one measured line of each element, which no shift depends on: Ni 2p3/2 at 852.8 eV from the Fermi level in NiAl (as given by Hsu et al., 1988), with HSE06 made to match r²SCAN on Ni(CO)4 gas instead; O 1s at 539.9 eV in H2O gas (as given by Ozaki et al., 2016); C 1s at 290.84 eV in CH4 gas (as given by Wang and Chong, 2025); Si 2p3/2 at 107.1 eV in SiH4 gas (our estimate from the 107.3 eV that Ozaki et al., 2016 give for Si 2p, which we take for the doublet's centre). ", "known_errors": "Our lab check was on bare and ended faces of Si, Ge, diamond and SiC, small organic molecules on Si and Ge, and bare III–V faces. r²SCAN missed 31 measured shifts between two lines of one element in one sample by 0.12 eV on average, or 25% of their mean size (HSE06 by 0.12 eV and PBEsol by 0.14 eV), and by 0.6 at most, and had the right sign in 24 of the 25 of 0.2 eV or more. It missed 6 distances between lines of unlike elements by 0.17 eV on average, or 0.06% (HSE06 by 0.16 eV and PBEsol by 0.24 eV), and by 0.3 at most. In a change of those from one species or surface to another it missed by 0.23 eV, or 25% of the changes' mean size. That met our own marks. It had no case like this one, with such a species on this sort of substrate, so these values' errors may be larger. A transition metal's own line in a compound is less sure: r²SCAN missed 6 measured shifts of Ti, Cr, Fe and Co between gases by 0.45 eV on average, or 18% (HSE06 by 0.30 eV). The scale of Ni is set in a metallic crystal, and carries over to other materials less well. On such scales r²SCAN's binding energies of gases were off from measurements by -0.1 to +0.1 eV for Sn, -1.2 to -0.3 eV for Ti, -1.1 to -0.3 eV for Cr, +0.3 to +0.4 eV for Fe and +0.2 to +0.9 eV for Co (at most 0.3%), and no other element was tested. A distance between such a line and another element's has that error too, and shifts between like compounds should be surer. On the molecules by which we chose the PAW files, r²SCAN's shifts differed on average from those of all-electron PySCF, whose whole core relaxes, by 0.08 eV for Ni (8%; 3 molecules; 0.23 eV in the final-state part alone), 0.03 eV for O (2%; 8 molecules; 0.05 eV in the final-state part alone), 0.05 eV for C (1%; 10 molecules; 0.03 eV in the final-state part alone) and 0.18 eV for Si (7%; 6 molecules; 0.11 eV in the final-state part alone). In tests on a few insulators and semiconductors, a line moved by 0.03 eV on average and 0.16 at most with the holes twice as far apart, at the same coverage (21 holes, in PBEsol); by 0.03 eV on average and 0.10 at most with a thicker slab (9 holes, in PBEsol); by 0.01 eV on average and 0.08 at most with a finer k-mesh (15 holes, in PBEsol); by 0.03 eV on average and 0.13 at most with a cutoff of 600 eV and exact projectors (9 holes, in r²SCAN). No shift of a surface species from a free molecule was checked against measurements, and such a one also has the error of the face's vacuum level. The lines are for this coverage, and include the field of the species in the other cells. In three PBEsol tests outside metals, a quarter of the coverage moved a line by 0.14 to 0.37 eV, or 14 to 27% of the species' change to the vacuum level. A line also depends on its structure: bonds 0.02 Å shorter moved one molecule's Hf 4f by 0.22 eV.", "substrate": {"about": "Its own lines are of a hole on one atom near the clean slab's middle, which is only 4 Å under its outermost atoms, moved by their initial-state shifts to the mean of that element's atoms there.", "binding_energy_eV": {"Si 2p3/2": {"r²SCAN": 103.85, "HSE06": 103.91, "PBEsol": 103.99}}, "standard_deviation_of_those_atoms'_levels_in_r²SCAN_eV": {"Si": 0.17}, "electronic_permittivity_in_the_slab's_middle_in_r²SCAN": 11.6, "change_of_the_vacuum_level_from_the_clean_face's_in_r²SCAN_eV": -0.44}, "lines": [{"line": "Ni 2p3/2", "atom": "Ni1", "which_is": "Ni in C5H7NiO2, bonded to 2 O, and to 2 Si of the surface", "atoms_like_it_with_itself": 1, "bond_lengths_ang": {"O": [1.84, 1.9], "surface Si": [2.11, 2.37]}, "height_over_the_clean_face's_outermost_heavy_atom_ang": 1.0, "binding_energy_eV": {"r²SCAN": 857.22, "HSE06": 857.6, "PBEsol": 857.04}, "shifts": [{"from": "free Ni(acac)2's Ni bonded to 4 O", "eV": {"r²SCAN": -2.57, "HSE06": -3.49, "PBEsol": -2.38}, "initial-state_part_in_r²SCAN_eV": -0.23, "final-state_part_in_r²SCAN_eV": -2.34}], "in_r²SCAN": {"bader_charge_without_and_with_the_hole_e": [0.22, 0.44], "species'_gain_of_bader_electrons_with_the_hole": 0.62, "correction_for_the_hole's_images_already_included_eV": 2.5}}, {"line": "O 1s", "atom": "O2", "which_is": "O in C5H7NiO2, bonded to C and Ni", "atoms_like_it_with_itself": 2, "bond_lengths_ang": {"C": [1.27], "Ni": [1.9]}, "height_over_the_clean_face's_outermost_heavy_atom_ang": 1.6, "binding_energy_eV": {"r²SCAN": 535.8, "HSE06": 535.73, "PBEsol": 535.87}, "shifts": [{"from": "free Ni(acac)2's O bonded to C and Ni", "eV": {"r²SCAN": -1.28, "HSE06": -1.3, "PBEsol": -1.34}, "initial-state_part_in_r²SCAN_eV": 0.22, "final-state_part_in_r²SCAN_eV": -1.5}], "in_r²SCAN": {"bader_charge_without_and_with_the_hole_e": [-1.19, -0.74], "species'_gain_of_bader_electrons_with_the_hole": 0.39, "range_of_the_like_atoms'_initial-state_shifts_from_this_one_eV": [0.0, 0.13], "correction_for_the_hole's_images_already_included_eV": 2.84}}, {"line": "C 1s", "atom": "C3", "which_is": "C in C5H7NiO2, bonded to O and 2 C", "atoms_like_it_with_itself": 2, "bond_lengths_ang": {"O": [1.28], "C": [1.39, 1.5]}, "height_over_the_clean_face's_outermost_heavy_atom_ang": 3.3, "doubt": "Its energy was slow to settle, probably as electrons drifted into a level that the hole pulls down. So every functional's value may include some or all of that transfer, and a measured line may be split, or lie higher. ", "binding_energy_eV": {"r²SCAN": 290.75, "HSE06": 291.06, "PBEsol": 290.7}, "shifts": [{"from": "free Ni(acac)2's C bonded to O and 2 C", "eV": {"r²SCAN": -1.13, "HSE06": -1.21, "PBEsol": -1.14}, "initial-state_part_in_r²SCAN_eV": 0.34, "final-state_part_in_r²SCAN_eV": -1.47}], "in_r²SCAN": {"bader_charge_without_and_with_the_hole_e": [0.73, -0.42], "species'_gain_of_bader_electrons_with_the_hole": 0.42, "range_of_the_like_atoms'_initial-state_shifts_from_this_one_eV": [0.0, 0.05], "correction_for_the_hole's_images_already_included_eV": 2.95}}, {"line": "C 1s", "atom": "C4", "which_is": "C in C5H7NiO2, bonded to 3 H and C", "atoms_like_it_with_itself": 2, "bond_lengths_ang": {"H": [1.09, 1.09, 1.09], "C": [1.5]}, "height_over_the_clean_face's_outermost_heavy_atom_ang": 4.2, "binding_energy_eV": {"r²SCAN": 289.72, "HSE06": 289.78, "PBEsol": 289.68}, "shifts": [{"from": "free Ni(acac)2's C bonded to 3 H and C", "eV": {"r²SCAN": -0.81, "HSE06": -0.82, "PBEsol": -0.85}, "initial-state_part_in_r²SCAN_eV": 0.31, "final-state_part_in_r²SCAN_eV": -1.12}], "in_r²SCAN": {"bader_charge_without_and_with_the_hole_e": [0.02, -1.12], "species'_gain_of_bader_electrons_with_the_hole": 0.27, "correction_for_the_hole's_images_already_included_eV": 3.25}}, {"line": "C 1s", "atom": "C5", "which_is": "C in C5H7NiO2, bonded to H and 2 C", "atoms_like_it_with_itself": 1, "bond_lengths_ang": {"H": [1.08], "C": [1.39, 1.4]}, "height_over_the_clean_face's_outermost_heavy_atom_ang": 3.6, "binding_energy_eV": {"r²SCAN": 288.43, "HSE06": 288.46, "PBEsol": 288.47}, "shifts": [{"from": "free Ni(acac)2's C bonded to H and 2 C", "eV": {"r²SCAN": -0.99, "HSE06": -1.02, "PBEsol": -1.03}, "initial-state_part_in_r²SCAN_eV": 0.33, "final-state_part_in_r²SCAN_eV": -1.32}], "in_r²SCAN": {"bader_charge_without_and_with_the_hole_e": [0.05, -1.26], "species'_gain_of_bader_electrons_with_the_hole": 0.34, "correction_for_the_hole's_images_already_included_eV": 3.04}}, {"line": "Si 2p3/2", "atom": "Si6", "which_is": "surface Si bonded to 4 Si, and to Ni of the species", "atoms_like_it_with_itself": 1, "bond_lengths_ang": {"Si": [2.37, 2.38, 2.41, 2.44], "species Ni": [2.37]}, "height_over_the_clean_face's_outermost_heavy_atom_ang": -1.1, "binding_energy_eV": {"r²SCAN": 103.92, "HSE06": 103.97, "PBEsol": 104.06}, "shifts": [{"from": "the substrate's own line", "eV": {"r²SCAN": 0.07, "HSE06": 0.06, "PBEsol": 0.07}, "initial-state_part_in_r²SCAN_eV": 0.04, "final-state_part_in_r²SCAN_eV": 0.03}], "in_r²SCAN": {"bader_charge_without_and_with_the_hole_e": [-0.06, -1.33], "correction_for_the_hole's_images_already_included_eV": 2.46}}, {"line": "Si 2p3/2", "atom": "Si7", "which_is": "surface Si bonded to 3 Si, and to Ni of the species", "atoms_like_it_with_itself": 1, "bond_lengths_ang": {"Si": [2.33, 2.4, 2.44], "species Ni": [2.11]}, "height_over_the_clean_face's_outermost_heavy_atom_ang": -0.1, "binding_energy_eV": {"r²SCAN": 103.77, "HSE06": 103.85, "PBEsol": 103.95}, "shifts": [{"from": "the substrate's own line", "eV": {"r²SCAN": -0.08, "HSE06": -0.06, "PBEsol": -0.04}, "initial-state_part_in_r²SCAN_eV": -0.02, "final-state_part_in_r²SCAN_eV": -0.06}], "in_r²SCAN": {"bader_charge_without_and_with_the_hole_e": [0.36, -0.98], "correction_for_the_hole's_images_already_included_eV": 2.53}}], "agreement_of_the_functionals": {"shifts_whose_sign_they_agree_on": 5, "shifts_whose_sign_they_disagree_on": 0, "other_shifts_within_0.1_eV_of_zero_in_one_or_more": 2, "their_mean_span": "0.20 eV, or 20% of the shifts' mean size"}, "clean_face's_top_atoms'_binding_energies_in_r²SCAN_eV": ["Si bonded to H and 3 Si, 0.0 Å deep: 104.12", "Si bonded to 4 Si, 1.2 Å deep: 103.87"], "structure": {"about": "In Å, with z along the outward normal. The atoms with lines are numbered, and the rest of the species and the slab's nearest atoms follow.", "cell_ang": [[10.872, 0.0, 0.0], [0.0, 10.872, 0.0], [0.0, 0.0, 24.0]], "atoms": ["Ni1 0.00 0.00 0.00", "O2 0.37 1.76 0.63", "C3 -1.55 0.35 2.28", "C4 -2.66 -0.19 3.14", "C5 -0.95 1.56 2.58", "Si6 1.02 0.19 -2.13", "Si7 0.11 -1.81 -1.08", "C 0.78 3.36 2.32", "C 0.03 2.17 1.78", "O -1.24 -0.41 1.30", "H 1.29 3.88 1.51", "H 1.53 3.00 3.02", "H 0.12 4.05 2.86", "H -1.23 2.06 3.50", "H -3.57 -0.24 2.54", "H -2.84 0.44 4.01", "H -2.42 -1.20 3.46", "H -0.61 -6.45 0.38", "Si -1.67 -2.67 -2.31", "Si 2.94 1.00 -0.99", "Si -0.39 1.54 -3.49", "Si 1.83 -3.49 -1.02", "Si 2.27 -1.21 -3.63", "H 2.76 1.38 0.43", "H -3.24 1.65 0.38", "H 2.17 -3.87 0.39", "H 4.98 -1.10 0.36", "Si -0.39 -3.97 -3.76", "Si -0.93 -6.13 -1.04"]}, "run_times": ["the ground state of a slab in VASP, in PBEsol and then r²SCAN, with its answer to a field (94 atoms): 533 s on 16 vCPUs (Intel Xeon).", "the ground state of a slab in VASP, in PBEsol and then r²SCAN and then HSE06 (94 atoms): 490 s on 16 vCPUs (AMD EPYC).", "a core hole of a slab in VASP, in PBEsol and then r²SCAN, 7 runs (94 atoms): 285 to 393 s each on 16 vCPUs (AMD EPYC, Intel Xeon).", "a core hole of a slab in VASP, in PBEsol and then r²SCAN and then HSE06, 7 runs (94 atoms): 461 to 632 s each on 16 vCPUs (AMD EPYC, Intel Xeon)."]}